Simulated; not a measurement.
{"formula": "In8As7P", "space_group": "F-43m", "property": "surface energy and band edges", "of": {"face": "(1 1 1)", "terminations": ["half a plane of In, with 4 As at 0.88 Å beneath it as cut", "half a plane of In, with As3P at 2.60 Å beneath it as cut"]}, "method": {"name": "r²SCAN+rVV10 on a slab", "program": "dft"}, "notes": ["The cut leaves half of one plane on each side, and a face that ends in a whole plane can have very different values.", "The cut breaks 12.6 In–As (2.62 to 2.64 Å) bonds per nm², for the two new faces together.", "The slab's two sides differ, so its energy and stress are their means, and any pair of numbers is in the order of the terminations.", "The slab is bare and stoichiometric. A learned potential (PET-OMat) chose its cut."], "caution": "Some of these results are doubtful; see the notes after them.", "structure": {"cell": {"a": 12.114}, "sites": [["In", "16e", 0.1251, 0.1251, 0.1251], ["In", "16e", 0.6228, 0.6228, 0.6228], ["As", "4a", 0, 0, 0], ["As", "24g", 0.5004, 0.25, 0.25], ["P", "4b", 0.5, 0.5, 0.5]], "relaxed_in": "r²SCAN+rVV10", "starting_structure": "an ordered model of a disordered alloy, made by putting other elements into a structure from the Materials Project or the Crystallography Open Database and relaxing it with the learned potential PET-OMat", "slab": {"atoms": 48, "thickness_A": 21.0, "surface_cell": {"a": 8.57, "b": 8.57, "gamma": 120.0}}}, "values": {"mean_surface_energy_J_per_m2": null, "ionisation_energy_eV": null, "electron_affinity_eV": null}, "ground_state": {"method": "r²SCAN+rVV10", "program": "dft", "energy_above_hull_meV_per_atom": 2, "magnetic_order": "none"}, "notes_on_the_results": {"notes": ["As cut, the slab seems to have an electric field inside, from a polar cut or from charge that passes between its sides, and it wasn't relaxed. Another termination of this face needn't have one. Such a field tilts a slab's levels, and makes its energy depend on its thickness. So its figures are unreliable, and none is given as a value.", "The remaining notes are on the crystal's structure and ground state.", "In r²SCAN+rVV10, a gap as narrow as this crystal's is often half the real one, or less."], "on_the_method": {"known_error": "None applies, since it gives no value."}}, "run_times": {"this_property": ["The learned potential PET-OMat, first guess at the structure, which DFT may not use (16 atoms): 8 s on 4 vCPUs (AMD EPYC).", "The learned potential PET-OMat, screening and relaxations of candidate slabs, 4 runs (at most 128 atoms): from 46 s (1 face) to 2.9 min (7 faces) on 16 vCPUs, summing to 6.2 min.", "r²SCAN+rVV10 single point, 19 runs: from 23 s (32 atoms, 16 k-points, cell with vacuum) to 5.3 min (80 atoms, 28 k-points, cell with vacuum) on 16 vCPUs (AMD EPYC), summing to 34 min.", "r²SCAN+rVV10 single point, 5 runs: from 38 s (32 atoms, 4 k-points, cell with vacuum) to 64 s (16 atoms, 80 k-points) on 4 vCPUs (AMD EPYC), summing to 4.1 min.", "r²SCAN+rVV10 relaxation in a fixed cell, 4 runs (cell with vacuum): from 33 s (32 atoms, 9 k-points, 4 steps) to 1.8 min (80 atoms, 6 k-points, 5 steps) on 16 vCPUs (AMD EPYC), summing to 4.1 min.", "r²SCAN+rVV10 single point with band energies, 2 runs (cell with vacuum): 1.8 min (48 atoms, 16 k-points, bands at 16 k-points) and 4.2 min (80 atoms, 12 k-points, bands at 14 k-points) on 16 vCPUs (AMD EPYC).", "r²SCAN+rVV10 single point with band energies (16 atoms, 4×4×4 k-mesh, bands at 1 k-point): 16 s on 4 vCPUs (AMD EPYC).", "HSE06 single point (16 atoms, 4×4×4 k-mesh): 41 s on 16 vCPUs (AMD EPYC).", "HSE06 single point with band energies (16 atoms, 4×4×4 k-mesh, bands at 2 k-points): 91 s on 16 vCPUs (AMD EPYC).", "HSE06 single point, 2 runs (4 k-points, cell with vacuum): 14 min (32 atoms) and 46 min (48 atoms) on 16 vCPUs (AMD EPYC).", "Together these used 30 vCPU-hours.", "These runs were for 6 cuts of its faces together."]}}